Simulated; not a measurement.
{"formula": "PrOs4As12", "space_group": "Im-3", "property": "plasma frequency and Fermi velocity", "method": {"name": "r²SCAN", "program": "Our DFT code and BoltzTraP2 26.3.1", "known_error": "In our tests on 28 metals, its plasma frequencies missed the measured ones by 13% in the median and were mostly too high, most of all in the magnets Fe and FeSn, at 1.7 and 2.6 times the measured."}, "notes": ["BoltzTraP2 interpolated the bands from 273 irreducible k-points. The sums over the Fermi surface are at 300 K, without spin–orbit coupling. The plasma frequency is Drude's, unscreened. All electrons are taken to have one mean free path λ, which isn't calculated. Correlations that make electrons heavier are left out.", "The remaining notes are on the crystal's structure and ground state.", "Pr is calculated as trivalent, with its 4f electrons held in the core, so their moment and levels are left out. Its PAW file is pslibrary's, regenerated with an added f projector that was set by agreement with VASP.", "The ground state's values with spin–orbit coupling are our DFT code's without it, plus the changes that VASP finds in r²SCAN, since our DFT code can't add it with our PAW files that hold 4f electrons in the core."], "structure": {"cell": {"a": 8.572}, "sites": [["Pr", "2a", 0, 0, 0], ["Os", "8c", 0.25, 0.25, 0.25], ["As", "24g", 0, 0.149, 0.3486]], "relaxed_in": "r²SCAN", "starting_structure": "a calculated one from the Open Quantum Materials Database"}, "values": {"plasma_frequency_eV": 2.12, "rms_fermi_velocity_1e5_m_per_s": 2.5, "resistivity_times_mean_free_path_1e-16_ohm_m2": 31.6}, "ground_state": {"method": "r²SCAN", "program": "our DFT code", "energy_above_hull_meV_per_atom": 0, "magnetic_order_without_4f_moments": "none"}, "notes_on_the_results": {"notes": ["On their own k-mesh, these sums have 0.51 states per eV and atom at the Fermi level."]}, "run_times": {"this_property": ["Our DFT code, r²SCAN single point with band energies, 7 runs (17 atoms, 6×6×6 k-mesh): from 9 s (bands at 23 k-points) to 46 s (bands at 273 k-points) on 16 vCPUs (AMD EPYC), summing to 3.1 min.", "BoltzTraP2, band interpolation and Boltzmann transport, 4 runs (17 atoms): from 3 s (9 bands, 23 irreducible k-points) to 3 s (9 bands, 273 irreducible k-points) on 4 vCPUs (AMD EPYC), summing to 12 s.", "Together these used 50 vCPU-minutes."]}}